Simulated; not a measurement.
{"material": "amorphous SiO₂/largely crystalline HfO₂ with an oxide layer of 75% Ac and 25% Y", "family": "dipole layers between amorphous silica and largely crystalline hafnia", "design": {"dopant": "Y", "codopant": "Ac", "share": 75}, "added_cations_1e14_per_cm2": {"Ac": 5.44, "Y": 1.81}, "method": "Learned potentials made this structure. NEP89 quenched the two films, and PET-MAD relaxed them, and then, with every mass set to 25 u, melted the middle of the stack at 5000 K, held it at 3200 K for 4.5 ps, cooled it to 1400 K in 9 ps and then to 100 K, and relaxed it. r²SCAN at 500 eV (PAW, Γ point, dipole correction) then relaxed it for up to 12 steps, towards 0.12 eV/Å. Atoms tagged 0 stayed where the potentials put them, and those tagged 2 moved as one body. The undoped stacks' and crystalline oxides' values were calculated beforehand in the DFT code, with the same PAW files. A threshold shift is the vacuum step of a blank, which is the same stack with a layer of HfO₂, less this stack's.", "check_against_measurements": "This method missed its check: for six elements, differences between mean shifts were 0.32 V off, where 0.25 was allowed and predicting no change gives 0.44. That supports a large change's direction, and not its size. The other quantities are unchecked. No measured shift was compared for Ac. Measured with Y alone, in other stacks: −0.14 V for 0.1 nm of its oxide, and −0.22 V for 0.7 nm (Zheng et al., IEEE Transactions on Electron Devices, 2022).", "limits": "There is no silicon channel, gate metal or fixed charge, and the layer was put at the interface by hand. The potentials have no explicit long-range electrostatics. PET-MAD's energies favour large dipoles more than r²SCAN's do, so it probably exaggerates differences between layers. The slab's free faces can set its gap. The melt's height is fixed by an assumed volume for each oxide, which the added thickness mostly repeats.", "note": "This is one small glass. Its step scatters from glass to glass by 0.6 to 1.2 V, depending on the layer, so only the mean of many is a prediction. A state's shares are as the DFT code divides it among the atoms, and another division would give other shares.", "zero_of_the_shifts": "The blank only adds HfO₂ to HfO₂, which should shift nothing, yet its vacuum step lies 0.26 ± 0.05 V from that of the stack with no layer, for an unknown cause. So the zero of these shifts is unsure by about that much, and those from the blank were mostly more negative than the measured ones.", "threshold_shift_of_all_cells_V": {"mean": -0.555, "standard_error": 0.07, "cells": 128, "mean_from_the_stack_with_no_layer": -0.291}, "r2SCAN": {"vacuum_step_hafnia_less_silica_eV": -0.288, "slab_gap_eV": 4.008, "highest_filled_state_shares": {"O": 0.95, "Si": 0.0, "Hf": 0.03, "Ac": 0.02, "Y": 0.0}, "lowest_empty_state_shares": {"O": 0.4, "Si": 0.0, "Hf": 0.6, "Ac": 0.0, "Y": 0.0}, "threshold_shift_V": -1.262, "largest_force_left_eV_per_angstrom": 0.214, "dopants": {"Ac": {"effective_coordination_number": 5.41, "oxygen_bond_angstrom": 2.539, "share_of_its_oxygens_on_Si": 0.52, "share_of_its_oxygens_on_Hf": 0.4}, "Y": {"effective_coordination_number": 5.14, "oxygen_bond_angstrom": 2.245, "share_of_its_oxygens_on_Si": 0.18, "share_of_its_oxygens_on_Hf": 0.55}}, "Si_O_Si_bridges": 41, "oxygens_on_one_Si": 14, "O_O_bonds": 0}, "structure_from_the_learned_potentials": {"cell_angstrom": [10.5, 10.5, 30.0], "elements": "O O Si O O O O O O O Si O O O Si Si O O Si Si O O Si Si O O Si O Si Si O Si Si Si Si Si O Si Si O Si O Si O O O O O Si O O O O O O Si O O O O O O O Si O O Si O O O O O Hf O O Hf O O O O O Hf Hf Hf O Hf O O O O Hf O O O Hf O O Hf Hf O O O O O O O Hf O O O Hf Hf Hf O O O O O O O O Hf O O O Hf Hf Hf O Hf O Hf O O Hf O O O O Hf Hf Hf O O O O O O Ac Y Ac O O Ac O O Ac Y Ac Ac O O O O", "tags": "01011101001011010000100101111100011100000000010100001111011111011111100021121221221111222221221111221121121221112112212122112112122221121122122111111111111111111111", "positions_angstrom": [[8.918, 8.432, 8.638], [3.382, 1.603, 11.945], [9.775, 1.052, 7.404], [8.145, 10.441, 10.663], [9.822, 8.491, 11.157], [5.687, 0.563, 11.362], [4.837, 8.443, 8.236], [0.65, 4.614, 12.026], [6.283, 1.078, 8.852], [0.777, 1.049, 6.817], [4.824, 8.449, 13.34], [5.702, 6.305, 5.808], [0.396, 0.294, 11.289], [5.172, 6.631, 10.265], [7.134, 6.383, 6.68], [4.045, 0.216, 11.477], [3.78, 4.45, 5.553], [2.109, 9.531, 5.692], [1.842, 8.138, 6.533], [5.511, 2.351, 8.206], [5.31, 8.925, 14.786], [2.535, 3.349, 7.506], [4.111, 5.93, 6.203], [8.656, 3.503, 10.748], [6.579, 3.515, 7.983], [3.104, 4.91, 18.677], [0.388, 1.474, 10.196], [2.235, 6.523, 11.579], [9.47, 9.988, 11.61], [9.281, 7.482, 10.02], [4.159, 5.885, 7.827], [8.142, 3.76, 7.705], [2.794, 3.078, 9.075], [7.173, 5.092, 17.476], [2.593, 6.201, 13.169], [1.207, 5.476, 10.819], [8.94, 2.442, 7.105], [2.239, 0.499, 6.39], [9.228, 8.556, 7.047], [8.087, 7.658, 6.278], [5.133, 6.892, 8.67], [8.111, 5.044, 6.68], [3.501, 2.99, 6.242], [4.367, 2.756, 9.275], [4.866, 2.257, 6.732], [10.034, 2.626, 10.939], [2.849, 6.98, 5.884], [6.212, 5.646, 12.411], [3.508, 9.333, 8.565], [3.264, 0.193, 7.671], [6.653, 6.576, 8.222], [2.259, 8.384, 8.102], [0.0, 6.318, 9.966], [7.894, 6.436, 18.17], [3.889, 7.138, 13.51], [0.863, 6.122, 15.691], [0.204, 7.961, 6.59], [2.272, 4.444, 9.901], [7.366, 2.414, 10.834], [7.838, 6.967, 10.628], [3.045, 4.641, 13.359], [9.075, 10.308, 13.099], [8.663, 4.085, 9.216], [6.913, 0.914, 10.351], [3.602, 9.906, 10.102], [7.976, 3.905, 16.754], [6.398, 6.86, 11.388], [1.838, 1.895, 9.634], [6.12, 3.041, 13.663], [9.102, 10.183, 6.795], [2.8, 1.732, 5.459], [9.939, 0.973, 9.024], [10.367, 8.015, 24.114], [4.922, 2.715, 20.35], [10.148, 9.671, 16.424], [6.867, 2.767, 24.116], [5.165, 5.397, 20.896], [1.62, 4.061, 24.488], [3.367, 1.292, 22.727], [1.47, 0.006, 21.008], [10.365, 9.267, 22.53], [3.367, 2.766, 24.114], [7.031, 9.628, 19.985], [10.411, 4.277, 20.353], [6.024, 8.203, 12.243], [0.152, 1.238, 19.986], [8.617, 1.622, 24.541], [3.367, 6.543, 22.729], [6.868, 6.542, 22.728], [8.615, 9.31, 24.488], [8.617, 5.43, 23.016], [8.531, 5.16, 20.886], [10.368, 6.545, 22.725], [1.616, 1.62, 24.539], [1.346, 0.032, 17.089], [3.294, 7.862, 18.934], [0.161, 9.964, 18.946], [10.214, 8.74, 20.488], [3.367, 8.016, 24.116], [5.117, 1.62, 24.54], [8.46, 4.39, 12.014], [8.878, 0.004, 20.829], [10.366, 1.293, 22.728], [6.858, 1.37, 19.351], [9.089, 2.669, 20.16], [5.118, 6.87, 24.54], [7.007, 3.113, 20.427], [6.866, 9.266, 22.532], [10.366, 4.017, 22.534], [5.0, 10.295, 20.668], [7.004, 6.434, 20.093], [9.294, 8.091, 17.346], [6.868, 8.015, 24.115], [8.293, 7.959, 20.574], [10.376, 7.433, 18.821], [5.113, 4.061, 24.489], [8.614, 4.062, 24.49], [0.302, 1.775, 18.003], [6.867, 1.293, 22.729], [6.702, 4.465, 18.98], [8.619, 6.87, 24.541], [5.117, 0.18, 23.016], [0.413, 4.843, 18.571], [3.904, 2.31, 17.46], [3.367, 4.016, 22.53], [3.546, 4.19, 20.44], [4.646, 1.147, 18.875], [1.616, 0.18, 23.013], [6.865, 0.903, 15.437], [5.117, 5.43, 23.016], [5.116, 9.31, 24.489], [8.616, 0.181, 23.015], [6.867, 4.015, 22.532], [1.541, 7.909, 20.666], [3.073, 9.278, 20.358], [1.615, 9.311, 24.486], [9.831, 6.7, 15.909], [2.891, 9.587, 16.323], [3.367, 9.265, 22.531], [10.367, 2.766, 24.116], [1.749, 6.516, 18.973], [1.616, 5.431, 23.016], [1.616, 6.87, 24.541], [5.929, 7.976, 19.531], [2.844, 0.18, 18.895], [5.336, 10.317, 17.603], [9.07, 2.673, 14.342], [1.683, 5.324, 20.881], [4.395, 0.781, 15.465], [7.603, 1.346, 13.537], [4.741, 3.759, 11.974], [1.852, 6.658, 16.879], [6.102, 5.742, 16.464], [4.661, 7.913, 16.986], [1.437, 2.813, 20.233], [0.908, 4.469, 15.637], [8.321, 1.358, 17.11], [1.791, 3.37, 17.408], [0.839, 2.943, 13.649], [7.73, 4.753, 14.269], [1.418, 6.599, 14.219], [7.942, 9.404, 18.176], [3.94, 9.708, 12.751], [1.745, 1.588, 15.794]]}, "structure_after_r2SCAN": {"cell_angstrom": [10.5, 10.5, 30.0], "elements": "O O Si O O O O O O O Si O O O Si Si O O Si Si O O Si Si O O Si O Si Si O Si Si Si Si Si O Si Si O Si O Si O O O O O Si O O O O O O Si O O O O O O O Si O O Si O O O O O Hf O O Hf O O O O O Hf Hf Hf O Hf O O O O Hf O O O Hf O O Hf Hf O O O O O O O Hf O O O Hf Hf Hf O O O O O O O O Hf O O O Hf Hf Hf O Hf O Hf O O Hf O O O O Hf Hf Hf O O O O O O Ac Y Ac O O Ac O O Ac Y Ac Ac O O O O", "tags": "01011101001011010000100101111100011100000000010100001111011111011111100021121221221111222221221111221121121221112112212122112112122221121122122111111111111111111111", "positions_angstrom": [[8.918, 8.432, 8.638], [3.388, 1.75, 11.86], [9.775, 1.052, 7.404], [8.117, 10.245, 10.508], [9.845, 8.43, 11.171], [5.679, 0.666, 11.29], [4.837, 8.443, 8.236], [0.548, 4.86, 11.966], [6.283, 1.078, 8.852], [0.777, 1.049, 6.817], [4.974, 8.63, 13.133], [5.702, 6.305, 5.808], [0.363, 0.243, 11.236], [5.228, 6.55, 10.253], [7.134, 6.383, 6.68], [4.047, 0.349, 11.418], [3.78, 4.45, 5.553], [2.109, 9.531, 5.692], [1.842, 8.138, 6.533], [5.511, 2.351, 8.206], [5.674, 9.054, 14.491], [2.535, 3.349, 7.506], [4.111, 5.93, 6.203], [8.752, 3.425, 10.7], [6.579, 3.515, 7.983], [3.477, 5.27, 18.324], [0.435, 1.437, 10.175], [2.301, 6.644, 11.315], [9.42, 9.936, 11.542], [9.322, 7.478, 9.975], [4.159, 5.885, 7.827], [8.142, 3.76, 7.705], [2.794, 3.078, 9.075], [7.551, 5.381, 17.24], [2.755, 6.389, 12.888], [1.217, 5.561, 10.715], [8.94, 2.442, 7.105], [2.239, 0.499, 6.39], [9.228, 8.556, 7.047], [8.087, 7.658, 6.278], [5.133, 6.892, 8.67], [8.111, 5.044, 6.68], [3.501, 2.99, 6.242], [4.367, 2.756, 9.275], [4.866, 2.257, 6.732], [10.197, 2.682, 10.898], [2.849, 6.98, 5.884], [6.409, 5.874, 12.497], [3.508, 9.333, 8.565], [3.264, 0.193, 7.671], [6.653, 6.576, 8.222], [2.259, 8.384, 8.102], [0.041, 6.362, 9.785], [8.217, 6.756, 17.884], [4.046, 7.312, 13.23], [1.067, 6.357, 15.389], [0.204, 7.961, 6.59], [2.225, 4.423, 9.866], [7.577, 2.242, 10.742], [7.899, 6.914, 10.544], [3.196, 4.826, 13.044], [8.934, 10.358, 12.964], [8.663, 4.085, 9.216], [6.948, 0.81, 10.309], [3.602, 9.95, 10.081], [8.419, 4.206, 16.578], [6.476, 6.953, 11.328], [1.87, 1.841, 9.576], [6.067, 2.942, 13.576], [9.102, 10.183, 6.795], [2.8, 1.732, 5.459], [9.939, 0.973, 9.024], [10.74, 8.327, 23.773], [5.316, 3.062, 20.063], [10.749, 9.82, 16.067], [7.24, 3.08, 23.775], [5.494, 5.763, 20.577], [1.993, 4.373, 24.147], [3.74, 1.604, 22.386], [1.87, 0.331, 20.678], [10.738, 9.579, 22.189], [3.74, 3.078, 23.773], [7.365, 9.97, 19.438], [10.789, 4.584, 19.999], [6.068, 8.411, 11.91], [0.578, 1.527, 19.634], [8.99, 1.934, 24.2], [3.74, 6.855, 22.388], [7.241, 6.854, 22.387], [8.989, 9.623, 24.147], [8.99, 5.742, 22.675], [8.903, 5.446, 20.552], [10.741, 6.857, 22.384], [1.989, 1.932, 24.198], [1.862, 0.273, 16.794], [3.616, 8.195, 18.562], [0.607, 10.228, 18.602], [10.543, 9.052, 20.158], [3.74, 8.328, 23.775], [5.49, 1.932, 24.199], [8.333, 4.166, 12.005], [9.29, 0.325, 20.446], [10.74, 1.606, 22.387], [7.28, 1.731, 19.058], [9.512, 2.972, 19.795], [5.491, 7.182, 24.199], [7.429, 3.436, 20.12], [7.239, 9.578, 22.191], [10.739, 4.329, 22.193], [5.351, 10.644, 20.407], [7.365, 6.785, 19.818], [9.81, 8.323, 16.991], [7.242, 8.327, 23.774], [8.615, 8.304, 20.246], [10.657, 7.652, 18.629], [5.486, 4.373, 24.148], [8.987, 4.374, 24.149], [0.777, 2.029, 17.667], [7.24, 1.605, 22.388], [7.018, 4.787, 18.706], [8.992, 7.182, 24.2], [5.49, 0.492, 22.674], [0.802, 5.114, 18.23], [4.39, 2.604, 17.184], [3.74, 4.328, 22.19], [3.921, 4.531, 20.091], [5.07, 1.488, 18.653], [1.989, 0.493, 22.672], [7.256, 1.117, 15.237], [5.49, 5.743, 22.675], [5.489, 9.622, 24.148], [8.989, 0.493, 22.674], [7.24, 4.327, 22.192], [1.906, 8.242, 20.344], [3.458, 9.586, 20.015], [1.988, 9.623, 24.146], [9.969, 6.813, 15.503], [3.448, 9.894, 16.09], [3.74, 9.577, 22.19], [10.74, 3.078, 23.775], [2.085, 6.866, 18.664], [1.989, 5.743, 22.675], [1.989, 7.182, 24.2], [6.246, 8.279, 19.235], [3.256, 0.524, 18.592], [5.959, 10.503, 17.699], [9.47, 2.84, 14.336], [2.058, 5.643, 20.542], [4.838, 1.169, 15.093], [7.938, 1.742, 13.358], [5.056, 3.906, 11.826], [1.828, 7.129, 16.596], [6.551, 5.948, 16.105], [5.23, 8.238, 16.763], [1.858, 3.132, 19.868], [1.301, 4.74, 15.418], [8.844, 1.684, 16.76], [2.236, 3.64, 17.15], [1.254, 3.074, 13.484], [8.202, 5.145, 14.211], [1.6, 6.844, 13.926], [8.463, 9.598, 17.764], [3.985, 9.871, 12.706], [2.244, 1.861, 15.503]]}, "run_times": ["melt and quench of 2 cells with the learned potential PET-MAD, 64 runs (164 atoms): 2,298 to 8,428 s each on 4 vCPUs (AMD EPYC, Intel Xeon).", "r²SCAN relaxation, 128 runs (164 atoms): 363 to 3,059 s each on 16 vCPUs (AMD EPYC, Intel Xeon).", "HSE06 single point, 4 runs (164 atoms): 1,008 to 1,417 s each on 16 vCPUs (AMD EPYC, Intel Xeon)."]}